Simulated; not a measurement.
{"formula": "Ca2ScVO6", "space_group": "P2_1/c", "property": "band gap under pressure", "method": {"name": "r²SCAN, from cells of slightly less and more volume with the shape and atoms relaxed, at 0 K", "program": "dft", "known_error": "In our tests of r²SCAN on nine mostly stiff crystals without moments, the gap's dE/d ln V was on average 1.0 eV from the measured one and its dE/dP 7 meV per GPa, though a soft crystal's error per GPa can be many times that."}, "notes": ["The remaining notes are on the crystal's structure and ground state.", "In our tests on thirteen oxides of pentavalent V, the gap in r²SCAN was from 13% narrower than the measured one to 30% wider, and more often wider."], "structure": {"cell": {"a": 5.381, "b": 5.513, "c": 9.353, "beta": 124.89}, "sites": [["Ca", "4e", 0.2607, 0.0487, 0.7495], ["Sc", "2a", 0, 0, 0], ["V", "2d", 0.5, 0, 0.5], ["O", "4e", 0.1796, 0.024, 0.2638], ["O", "4e", 0.2626, 0.6943, 0.0427], ["O", "4e", 0.3545, 0.2199, 0.0462]], "relaxed_in": "r²SCAN", "starting_structure": "a calculated one from the Alexandria database"}, "values": {"gap_slope_with_pressure_meV_per_GPa": 7.3, "gap_slope_with_log_volume_eV": -1.27, "least_direct_gap_slope_with_log_volume_eV": -1.27, "hydrostatic_bulk_modulus_GPa": 175}, "ground_state": {"method": "r²SCAN", "program": "dft", "energy_above_hull_meV_per_atom": 59, "band_gap_eV": 2.07, "magnetic_order": "none"}, "notes_on_the_results": {"notes": ["With 2% less and more volume (steps of 0.02 in ln V), and the shape and atoms relaxed, the pressure changes by +3.64 and −3.35 GPa, which is a bulk modulus of 175 GPa. Each 1% of volume changes a by 0.34%, b by 0.32% and c by 0.33%, and the angles too.", "The r²SCAN gap changes by +25 meV when squeezed and by −26 meV when stretched, so dE/d ln V is −1.27 eV and dE/dP is 7.3 meV per GPa.", "The gap stays direct, so the least direct gap has nearly the same slope."]}, "run_times": {"this_property": ["r²SCAN relaxation in a fixed cell, 7 runs (20 atoms, 200 k-points): from 11 s (2 steps) to 22 s (4 steps) on 16 vCPUs, summing to 2.1 min.", "r²SCAN single point with band energies, 3 runs (20 atoms, 36 k-points): from 9 s (bands at 68 k-points) to 11 s (bands at 66 k-points) on 16 vCPUs (AMD EPYC), summing to 30 s.", "Together these used 42 vCPU-minutes."]}}